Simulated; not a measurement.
{"formula": "MnPd5Si", "space_group": "P4/mmm", "property": "magnetic moments under pressure", "method": {"name": "r²SCAN, from cells of slightly less and more volume with the shape and atoms relaxed, at 0 K", "program": "dft", "known_error": "In our tests of r²SCAN on three strongly magnetic metals, the net moment's fall with pressure was within 12% of the measured one in two of them, but three times too small in YFe₂, and in 29 crystals whose d ln m/d ln V was 1 or more, another meta-GGA found no magnetic order in half, and typically differed by a factor of two in the rest."}, "notes": ["The remaining notes are on the crystal's structure and ground state.", "r²SCAN can give a metal moments that are too large, or that the real one lacks, and can choose the wrong order."], "caution": "The crystal's structure or ground state is in some doubt; see the notes after the results.", "values": {"log_moment_slope_with_log_volume": 0.26, "hydrostatic_bulk_modulus_GPa": 166}, "structure": {"cell": {"a": 3.931, "c": 6.806}, "sites": [["Mn", "1a", 0, 0, 0], ["Pd", "1c", 0.5, 0.5, 0], ["Pd", "4i", 0, 0.5, 0.2911], ["Si", "1d", 0.5, 0.5, 0.5]], "relaxed_in": "r²SCAN", "starting_structure": "a calculated one from the Alexandria database"}, "ground_state": {"method": "r²SCAN", "program": "dft", "energy_above_hull_meV_per_atom": 3, "magnetic_order": "antiferromagnetic", "kind_of_order_is_decided_in_this_method": false}, "notes_on_the_results": {"notes": ["With 2% less and more volume (steps of 0.02 in ln V), and the shape and atoms relaxed, in the same magnetic order, the pressure changes by +3.49 and −3.14 GPa, which is a bulk modulus of 166 GPa. Each 1% of volume changes a by 0.33% and c by 0.34%.", "The integral of the spin density's size, which is 0.70 μB per atom, changes by −0.53% when squeezed and by +0.51% when stretched, so d ln m/d ln V is 0.26.", "The remaining notes are on the crystal's structure and ground state.", "The magnetic order is undecided, since the lowest states are too close to rank with confidence."]}, "run_times": {"this_property": ["r²SCAN relaxation in a fixed cell, 5 runs (28 atoms, 242 k-points, spin-polarised): from 40 s (1 step) to 83 s (3 steps) on 16 vCPUs (AMD EPYC), summing to 5.5 min."]}}